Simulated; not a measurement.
{"formula": "Sr2Ag3US6", "space_group": "C2/m", "property": "effective masses", "method": {"name": "r²SCAN without spin–orbit coupling or phonons, as the bare bands' conductivity masses, averaged over each edge's carriers at 300 K", "program": "The DFT code and BoltzTraP2 26.3.1"}, "notes": ["A carrier's mass is the harmonic mean over directions.", "The distance to the next band is the least at one k-point, among the states within 0.1 eV of the edge.", "The masses are averaged over magnetic domains.", "The moments are held in their order, which a real crystal may have lost at 300 K. Another order, even of nearly the same energy, can halve or double a heavy mass.", "In reality an actinide's 5f bands are much changed by spin–orbit coupling and by correlation, which are left out, so the figures for any edge that is made of them are only a rough guide.", "The remaining notes are on the crystal's structure and ground state.", "A partly filled 5f shell has several states in r²SCAN, and a calculation can end in one that is up to 0.1 eV per atom above the lowest, with another gap and another ranking of the magnetic orders.", "The ground state's moments on uranium are the spins alone, without the orbital moments that spin–orbit coupling brings. The real moments on uranium, and their order, may be quite different, or they may vanish.", "r²SCAN puts the filled 5f levels of uranium too high and the empty ones too low, so the real gap may be much wider than r²SCAN's.", "r²SCAN can choose the wrong magnetic order, or give one to a crystal that really has none."], "caution": "Some of these results are doubtful; see the notes after them.", "structure": {"cell": {"a": 7.165, "b": 13.109, "c": 6.315, "beta": 107.3}, "sites": [["Ag", "2a", 0, 0, 0], ["Ag", "4g", 0, 0.3753, 0], ["Sr", "4h", 0, 0.174, 0.5], ["U", "2d", 0, 0.5, 0.5], ["S", "4i", 0.2412, 0, 0.7208], ["S", "8j", 0.2158, 0.3532, 0.7524]], "relaxed_in": "r²SCAN", "starting_structure": "a calculated one from the Alexandria database"}, "values": {"electron_mass_mₑ": 3.9, "electron_masses_by_direction_mₑ": {"at 17° from the normal to the bc plane": 3.3, "along b": 3.3, "at 17° from c": 6.0}, "electron_density_of_states_mass_mₑ": 5.1, "effective_density_of_conduction_states_at_300_K_per_cm3": 2.9e+20, "distance_to_the_next_conduction_band_of_its_spin_eV": 0.02, "hole_mass_mₑ": 1.4, "hole_masses_by_direction_mₑ": {"at 15° from c": 0.61, "at 15° from the normal to the bc plane": 3.6, "along b": 3.6}, "hole_density_of_states_mass_mₑ": 2.9, "effective_density_of_valence_states_at_300_K_per_cm3": 1.2e+20, "distance_to_the_next_valence_band_of_its_spin_eV": 0.02}, "ground_state": {"method": "r²SCAN", "program": "dft", "energy_above_hull_meV_per_atom": 7, "magnetic_order": "antiferromagnetic"}, "notes_on_the_results": {"notes": ["The magnetic cell is twice as large as the crystal's primitive cell. That folds the bands, so the next band can be the same one, brought from another wavevector."], "on_the_method": {"known_error": "We have no test on magnets or on bands as narrow as its electrons', whose masses depend strongly on the functional, and whose real carriers often hop as small polarons."}}, "run_times": {"this_property": ["r²SCAN single point with band energies, 8 runs (24 atoms, 96 k-points, spin-polarised): from 23 s (bands at 1 k-point) to 3.6 min (bands at 160 k-points) on 16 vCPUs, summing to 16 min.", "BoltzTraP2, band interpolation and Boltzmann transport (24 atoms, 24 bands, 585 irreducible k-points): 9 s on 4 vCPUs (AMD EPYC).", "Together these used 4.2 vCPU-hours."]}}